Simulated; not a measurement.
{"formula": "Li2O", "space_group": "Fm-3m", "property": "relaxed structure and ground state", "method": {"name": "PBE", "program": "VASP 6.6.1", "in_general": "The crystal is relaxed with density functional theory in VASP, a plane-wave PAW code, using PBE, a GGA functional, with spin. DFT starts from a learned potential's guess (PET-MAD or PET-OMat) where that lies near the starting structure, and from the starting structure too where the guess goes far. A few collinear magnetic orders are tried wherever a moment survives, and the relaxation keeps the starting symmetry unless such an order lowers it. All this is at 0 K, for perfectly ordered crystals, without zero-point energy, spin–orbit coupling, a Hubbard U or long-range dispersion forces. VASP gives the energies, forces and stresses, and our own optimiser moves the atoms and the cell, with the stress corrected for the finite cutoff."}, "values": {"volume_Å3_per_atom": 8.26, "density_g_per_cm3": 2.0, "formation_energy_eV_per_atom": -1.841, "band_gap_eV": 4.97, "least_direct_gap_eV": 5.21, "magnetic_order": "none"}, "structure": {"cell": {"a": 4.629}, "sites": [["Li", "8c", 0.25, 0.25, 0.25], ["O", "4a", 0, 0, 0]], "relaxed_in": "PBE", "starting_structure": "a measured one from the Crystallography Open Database", "before_relaxation": {"space_group": "Fm-3m", "cell": {"a": 4.614}, "sites": [["Li", "8c", 0.25, 0.25, 0.25], ["O", "4a", 0, 0, 0]]}}, "measured": ["Measured at an unlisted temperature: a = 4.614 Å (David et al., Journal of the American Chemical Society, 2007; COD 4121514). The relaxed volume is 1.0% larger."], "notes_on_the_results": {"notes": ["Relaxed Li₂O: space group Fm-3m, 3 atoms in the primitive cell, 8.26 Å³ per atom, 2.00 g/cm³", "Neighbours: Li has 4 O at 2.00 Å [LiO₄ tetrahedron]. O has 8 Li at 2.00 Å [OLi₈ cube]. The shortest Li–Li distance is 2.31 Å.", "Formation energy: −1.841 eV per atom, from bcc Li (space group Im-3m) and O₂ molecules.", "Magnetism: no moments survive from a start with parallel spins.", "Band gap (PBE): 4.97 eV, indirect, from Γ to X. The least direct gap is 5.21 eV, at Γ."]}, "run_times": {"this_calculation": ["VASP, PBE single point, 2 runs (3 atoms): 4 s (9×9×9 k-mesh) and 5 s (6×6×6 k-mesh, spin-polarised, light settings) on 16 vCPUs (AMD EPYC).", "The learned potential PET-OMat, finite-difference Hessian to precondition DFT's relaxation (3 atoms): 9 s on 4 vCPUs (AMD EPYC).", "VASP, PBE relaxation (3 atoms, 6×6×6 k-mesh, 2 steps): 5 s on 16 vCPUs (AMD EPYC).", "VASP, PBE single point with band energies (3 atoms, 7×7×7 k-mesh, bands at 90 k-points): 10 s on 16 vCPUs (AMD EPYC).", "Together these used 7.0 vCPU-minutes."]}}